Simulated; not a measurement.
{"formula": "BaIrIn4", "space_group": "Pmma", "property": "surface energy and work function", "of": {"face": "(1 0 0)", "termination": "half a plane of In, with In at 0.61 Å and BaIrIn at 2.18 Å beneath it as cut"}, "method": {"name": "r²SCAN on a slab", "program": "dft", "known_error": "In our r²SCAN tests, work functions were 0.2 eV too low on average and up to 0.7 (37 faces of 16 crystals), and five elements' mean surface energies within 21% of measurement; compounds' are untested."}, "notes": ["The surface stress is rough: in our test on one face of a metal, it went from 0.8 to 1.9 N/m with the mesh and the thickness.", "The cut leaves half of one plane on each side, and a face that ends in a whole plane can have very different values.", "The cut breaks 19.8 In–In (3.13 to 3.51 Å), 14.1 Ba–In (3.64 to 3.84 Å) and 2.8 Ir–In (2.61 Å) bonds per nm², for the two new faces together.", "The slab is bare and stoichiometric. A learned potential (PET-OMat) chose its cut and starting positions, from which r²SCAN relaxed it. A reconstruction may have been missed, and no other thickness was tried.", "The values leave out spin–orbit coupling."], "values": {"surface_energy_J_per_m2": 0.94, "work_function_eV": 3.93, "tensile_surface_stress_averaged_over_directions_N_per_m": -0.2, "outer_atoms_move_out_from_slab_middle_A": {"In": -0.01}}, "structure": {"cell": {"a": 8.705, "b": 4.416, "c": 8.006}, "sites": [["Ba", "2e", 0.25, 0, 0.395], ["Ir", "2e", 0.25, 0, 0.8191], ["In", "2a", 0, 0, 0], ["In", "2f", 0.25, 0.5, 0.0567], ["In", "4j", 0.0695, 0.5, 0.7055]], "relaxed_in": "r²SCAN", "starting_structure": "a measured one from the Crystallography Open Database", "slab": {"atoms": 48, "thickness_A": 17.4, "surface_cell": {"a": 4.42, "b": 16.01, "gamma": 90.0}}}, "ground_state": {"method": "r²SCAN", "program": "dft", "energy_above_hull_meV_per_atom": 2, "magnetic_order": "none"}, "notes_on_the_results": {"notes": ["Another cut of this face gives 0.95 J/m², as the mean of its two sides."]}, "run_times": {"this_property": ["The learned potential PET-OMat, first guess at the structure, which DFT may not use (12 atoms): 9 s on 4 vCPUs (AMD EPYC).", "The learned potential PET-OMat, screening and relaxations of candidate slabs, 3 runs (at most 112 atoms): from 57 s (1 face) to 4.0 min (13 faces) on 16 vCPUs, summing to 6.0 min.", "r²SCAN relaxation in a fixed cell, 5 runs (cell with vacuum): from 34 s (24 atoms, 45 k-points, 4 steps) to 4.1 min (24 atoms, 36 k-points, 6 steps) on 16 vCPUs, summing to 9.9 min.", "r²SCAN single point, 10 runs: from 21 s (12 atoms, 819 k-points) to 3.7 min (48 atoms, 52 k-points, cell with vacuum) on 16 vCPUs, summing to 13 min.", "Together these used 7.7 vCPU-hours.", "These runs were for 5 cuts of its faces together."]}}